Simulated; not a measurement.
{"formula": "LaYCo2Si2", "space_group": "P4mm", "property": "magnetic ground state among collinear orders", "method": {"name": "r²SCAN", "program": "dft", "known_error": "On metals of V to Ni other than oxides and halides in our tests, it told rightly whether a magnet has a net moment or is an antiferromagnet in 82 of 96, made strong magnets' net moments 14% too large on average, and gave moments to 13 of 22 that have no magnetic order. Its competing phases and elements may have used any of our builds. Put on one zero, their energies agreed within 0.13 meV per atom in nine of ten, but about one magnetic run in fifty ended in another state."}, "notes": ["The moments are spins alone, and a site's is that within a sphere whose radius is about 0.4 of its atom's shortest bond.", "r²SCAN puts the magnetic metals Cr, Fe and Co too low in energy beside many of their compounds, so one that has been made can seem unstable, most of all where that element is among its competing phases.", "Plain r²SCAN's moments in the antiferromagnetic metals that we tested were about right where the measured ones are large, but 1 to 2 μB too high where those are about 2 μB or less. Plain r²SCAN also gives moments, small or large, to many metals that have no magnetic order."], "caution": "Some of these results are doubtful; see the notes after them.", "values": {"magnetic_order": "antiferromagnetic", "kind_of_order_is_decided_in_this_method": false, "net_moment_μB_per_formula_unit": 0.0, "site_moments_μB": {"Co": [0.86, -0.86]}, "list_of_orders": [{"order": "parallel spins (0.7 μB on Co)", "energy_meV_per_magnetic_atom": 0}, {"order": "spins opposed in none of the Co–Co pairs at 2.86 Å, none at 4.04 Å and all at 6.92 Å (0.7 μB on Co)", "energy_meV_per_magnetic_atom": 1.9}, {"order": "spins opposed in half of the Co–Co pairs at 2.86 Å, all at 4.04 Å and half at 6.92 Å", "energy_meV_per_magnetic_atom": 10.4}, {"order": "the ground state's order (spins opposed in half of the Co–Co pairs at 2.86 Å, all at 4.04 Å and none at 6.92 Å)", "energy_meV_per_magnetic_atom": 10.7}, {"order": "spins opposed in all of the Co–Co pairs at 2.86 Å, none at 4.04 Å and none at 6.92 Å (0.6 μB on Co)", "energy_meV_per_magnetic_atom": 86}]}, "structure": {"cell": {"a": 4.032, "c": 6.97}, "sites": [["La", "1a", 0, 0, 0], ["Y", "1b", 0.5, 0.5, 0.3839], ["Co", "2c", 0.5, 0, 0.674], ["Si", "1a", 0, 0, 0.5021], ["Si", "1b", 0.5, 0.5, 0.8408]], "relaxed_in": "r²SCAN", "starting_structure": "a calculated one from the Open Quantum Materials Database"}, "ground_state": {"method": "r²SCAN", "program": "dft", "energy_above_hull_meV_per_atom": 13}, "notes_on_the_results": {"notes": ["By their coarse meshes of k-points, the list's energies can be several meV off.", "The magnetic order is undecided, since the lowest states are too close to rank with confidence. One of them has a net moment of 0.9 μB per formula unit, and the values are for another. Spins are opposed in half of the Co–Co pairs at 2.85 Å and in all at 4.03 Å. The spins form alternating (110) layers, 2.9 Å apart.", "This is the lowest state found from ten collinear starts. The list's distances and energies, per Co, are from rougher runs with fewer k-points, on the structure relaxed from parallel spins. With the two compared states relaxed and with the full k-points, this state lies 1.5 meV per Co below parallel spins. The list leaves out further states, from +11.2 up.", "In its magnetic order, a distortion strains the crystal by up to 1.0%, which is averaged out in the structure that is given."]}}